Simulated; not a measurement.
{"formula": "Ti6FeTe2", "space_group": "P-62m", "property": "relaxed structure and formation energy", "method": {"name": "r²SCAN", "program": "dft", "known_error": "On magnetic metals in our tests, it missed measured formation enthalpies by 0.08 eV per atom and volumes by 2% on average. Its competing phases and elements may have used any of our builds. Put on one zero, their energies agreed within 0.13 meV per atom in nine of ten, but about one magnetic run in fifty ended in another state."}, "notes": ["A learned potential took the relaxation's first steps, and DFT finished it. No distortion of lower symmetry was looked for, except any that an order of spins or orbitals brings, so the crystal may be unstable against one.", "The values with spin–orbit coupling rest on a further run, with no atom moved and the spins started along c. All the others leave it out.", "The hull is built from a list of measured and predicted phases of these elements, in the same method. Most of those were relaxed by a learned potential and then loosely by DFT, which in a few left the potential's cell as it was.", "In our tests the cohesive energies of 22 transition metals missed by 0.4 eV per atom on average, and a compound carries its elements' errors in proportion.", "The states at the Fermi level are averaged over about 0.1 eV.", "A label such as Ti1 counts that element's sites, in the structure's order.", "Our list of phases has no other structure of this formula, so none was compared.", "r²SCAN can give a metal moments that are too large, or that the real one lacks, and can choose the wrong order."], "values": {"formation_energy_eV_per_atom": -0.394, "energy_above_hull_meV_per_atom": 51, "cohesive_energy_eV_per_atom": 4.54, "band_gap_eV": 0.0, "states_at_fermi_level_per_eV_per_atom": 0.74, "unenhanced_sommerfeld_coefficient_mJ_per_K2_per_mol_of_atoms": 1.75, "density_g_per_cm3": 6.35, "volume_Å3_per_atom": 17.39, "magnetic_order": "ferrimagnetic", "kind_of_order_is_decided_in_this_method": true, "net_moment_μB_per_formula_unit": 0.3, "formation_energy_with_spin_orbit_eV_per_atom": -0.389, "band_gap_with_spin_orbit_eV": 0.0, "states_at_fermi_level_with_spin_orbit_per_eV_per_atom": 0.74, "dimensions_of_bonding": 3, "is_polar": false, "nearest_neighbours_Å": {"Ti–Fe": 2.45, "Ti–Te": 2.81}, "neighbours": {"Ti1": "4 Te at 2.81 Å, 1 Fe at 2.88 Å and 8 Ti (4 at 3.04, 2 at 3.15 and 2 at 3.42 Å)", "Ti2": "2 Fe at 2.45 Å (89° apart), 2 Te at 2.82 Å and 10 Ti at 3.03 to 3.42 Å", "Fe": "9 Ti (6 at 2.45 and 3 at 2.88 Å)", "Te": "9 Ti (6 at 2.81 and 3 at 2.82 Å)"}, "shortest_distances_of_other_pairs_Å": {"Fe–Fe": 3.42}, "lowest_mixture_of_other_formulas": [{"formula": "Ti5Te4", "space_group": "I4/m", "share_of_atoms": 0.5, "formation_energy_eV_per_atom": -0.788, "structure_is_from": "the Materials Project"}, {"formula": "Ti", "share_of_atoms": 0.278}, {"formula": "TiFe", "space_group": "Pm-3m", "share_of_atoms": 0.222, "formation_energy_eV_per_atom": -0.228, "structure_is_from": "the Materials Project"}], "energy_above_that_mixture_meV_per_atom": 51}, "structure": {"cell": {"a": 7.269, "c": 3.421}, "sites": [["Ti", "3f", 0.3958, 0, 0], ["Ti", "3g", 0.7594, 0, 0.5], ["Fe", "1a", 0, 0, 0], ["Te", "2d", "1/3", "2/3", 0.5]], "relaxed_in": "r²SCAN", "before_relaxation": {"source": "a calculated one from the Alexandria database", "space_group": "P-62m", "cell": {"a": 7.294, "c": 3.408}, "sites": [["Ti", "3f", 0.3909, 0, 0], ["Ti", "3g", 0.7624, 0, 0.5], ["Fe", "1a", 0, 0, 0], ["Te", "2d", "1/3", "2/3", 0.5]]}}, "notes_on_the_results": {"notes": ["Through its 4 Te, Ti1 shares edges with 8 Ti, and corners with 16 Ti (Ti–Te–Ti 65 to 142°). Through its 2 Te, Ti2 shares edges with 2 Ti, and corners with 12 Ti (Ti–Te–Ti 65 to 142°). That count leaves out Fe.", "The formation energy is relative to ω-Ti (lower in r²SCAN than its usual form), ferromagnetic bcc Fe and trigonal Te.", "The relaxed crystal is itself among the listed phases, one built by analogy with a form of Zr₆FeTe₂."]}, "run_times": {"relaxation_and_ground_state": ["The learned potential PET-OMat, first guess at the structure, which DFT may not use (9 atoms): 11 s on 4 vCPUs (AMD EPYC).", "r²SCAN single point, 6 runs (9 atoms): from 12 s (432 k-points, light settings) to 50 s (720 k-points, spin-polarised) on 4 vCPUs (AMD EPYC), summing to 3.0 min.", "r²SCAN single point, 12 runs (spin-polarised): from 19 s (18 atoms, 6×6×6 k-mesh, light settings) to 2.3 min (36 atoms, 144 k-points, light settings) on 16 vCPUs (AMD EPYC), summing to 12 min.", "r²SCAN relaxation, 6 runs (spin-polarised): from 21 s (9 atoms, 275 k-points, 7 steps) to 2.3 min (36 atoms, 75 k-points, 8 steps) on 16 vCPUs (AMD EPYC), summing to 5.3 min.", "r²SCAN relaxation (9 atoms, 275 k-points, 6 steps): 28 s on 4 vCPUs (AMD EPYC).", "r²SCAN single point, 5 runs (9 atoms, spin-polarised, light settings): from 69 s (297 k-points) to 5.0 min (432 k-points) on 4 vCPUs (AMD EPYC), summing to 10 min.", "r²SCAN single point with band energies (9 atoms, 720 k-points, bands at 140 k-points, spin-polarised): 30 s on 16 vCPUs (AMD EPYC).", "r²SCAN single point with density of states (9 atoms, 144 k-points, 1,152-point k-mesh for the density of states, spin-polarised): 13 s on 16 vCPUs (AMD EPYC).", "r²SCAN+SOC single point with density of states (9 atoms, 144 k-points, 1,152-point k-mesh for the density of states): 40 s on 16 vCPUs (AMD EPYC).", "Together these used 5.8 vCPU-hours."]}}